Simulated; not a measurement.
{"series": "Ions by the loss of X from SiClBrX2, in the gas", "what_changes": "the ligand X", "about": "These values are gathered from the members' own records, and the series may have further members that aren't given here. A pair of members is compared in the methods that have both. The methods disagree on it if two put it in opposite orders, each by more than any stated margin, and it's otherwise too close to tell if one is within that margin. Signs are counted likewise. A percentage is null where the mean size is within the margin. Agreement between methods doesn't show that they're right.", "quantities": [{"quantity": "the threshold at 0 K of dissociative attachment, with the electron on what is lost, in eV", "methods_and_checks": ["A threshold is the least energy that an electron has to bring for the parts at rest, with no barrier or resonance calculated, and a negative one means that the step gives out energy. Single points in PySCF, in a triple-zeta basis with diffuse functions (quadruple zeta for CCSD(T)), on ωB97X-D3(BJ) structures, with a shared spin–orbit shift and, unless the value is vertical, zero-point energy. A member may never have been made. Each ion has the lowest form that any start reached. Other isomers weren't searched for, and may lie lower. Thresholds of attachment aren't checked against measurements."], "members": [{"member": "e⁻ + SiH2ClBr → SiHClBr + H⁻ (X = H)", "ωB97M-V": 3.1, "PBE0-D3(BJ)": 3.04, "r²SCAN-D4": 2.95, "B2GP-PLYP-D3(BJ)": 3.24, "CCSD(T)": 3.15}, {"member": "e⁻ + SiF2ClBr → SiFClBr + F⁻ (X = F)", "ωB97M-V": 3.37, "PBE0-D3(BJ)": 3.19, "r²SCAN-D4": 3.23, "B2GP-PLYP-D3(BJ)": 3.26, "CCSD(T)": 3.41}, {"member": "e⁻ + SiClBrI2 → SiClBrI + I⁻ (X = I)", "ωB97M-V": 0.0, "PBE0-D3(BJ)": -0.06, "r²SCAN-D4": -0.2, "B2GP-PLYP-D3(BJ)": 0.02, "CCSD(T)": -0.04}], "agreement": {"margin": 0.05, "all methods": {"on_each_member's_sign": {"agree": 2, "disagree": 0, "too_close_to_tell": 1}, "on_each_pair's_order": {"agree": 2, "disagree": 0, "too_close_to_tell": 1}}, "PBE0-D3(BJ) against ωB97M-V": {"on_each_member's_sign": {"agree": 2, "disagree": 0, "too_close_to_tell": 1}, "on_each_pair's_order": {"agree": 3, "disagree": 0}, "mean_difference": -0.1, "mean_absolute_difference_as_percent_of_the_mean_size": 4.6, "mean_absolute_difference_in_changes_between_members_as_percent_of_their_mean_size": 3.6}, "r²SCAN-D4 against ωB97M-V": {"on_each_member's_sign": {"agree": 2, "disagree": 0, "too_close_to_tell": 1}, "on_each_pair's_order": {"agree": 3, "disagree": 0}, "mean_difference": -0.163, "mean_absolute_difference_as_percent_of_the_mean_size": 7.6, "mean_absolute_difference_in_changes_between_members_as_percent_of_their_mean_size": 1.8}, "B2GP-PLYP-D3(BJ) against ωB97M-V": {"on_each_member's_sign": {"agree": 2, "disagree": 0, "too_close_to_tell": 1}, "on_each_pair's_order": {"agree": 2, "disagree": 0, "too_close_to_tell": 1}, "mean_difference": 0.0167, "mean_absolute_difference_as_percent_of_the_mean_size": 4.2, "mean_absolute_difference_in_changes_between_members_as_percent_of_their_mean_size": 7.4}, "CCSD(T) against ωB97M-V": {"on_each_member's_sign": {"agree": 2, "disagree": 0, "too_close_to_tell": 1}, "on_each_pair's_order": {"agree": 3, "disagree": 0}, "mean_difference": 0.0167, "mean_absolute_difference_as_percent_of_the_mean_size": 2.0, "mean_absolute_difference_in_changes_between_members_as_percent_of_their_mean_size": 2.7}}}, {"quantity": "the threshold at 0 K of dissociative ionisation, in eV", "methods_and_checks": ["A threshold is the least energy that an electron has to bring for the parts at rest, with no barrier or resonance calculated, and a negative one means that the step gives out energy. Single points in PySCF, in a triple-zeta basis with diffuse functions (quadruple zeta for CCSD(T)), on ωB97X-D3(BJ) structures, with a shared spin–orbit shift and, unless the value is vertical, zero-point energy. A member may never have been made. Each ion has the lowest form that any start reached. Other isomers weren't searched for, and may lie lower. The check that follows covers only the members that are marked as within it. On 16 measured thresholds of dissociative ionisation (of halomethanes, three hydrides and three carbonyls), ωB97M-V is off by a mean of 0.25 eV (2.1%), which passes the limit of 3% that was set beforehand, as do its trends."], "members": [{"member": "e⁻ + SiH2ClBr → SiHClBr⁺ + H + 2 e⁻ (X = H)", "ωB97M-V": 11.47, "PBE0-D3(BJ)": 11.43, "r²SCAN-D4": 11.46, "B2GP-PLYP-D3(BJ)": 11.42, "CCSD(T)": 11.56}, {"member": "e⁻ + SiF2ClBr → SiFClBr⁺ + F + 2 e⁻ (X = F)", "ωB97M-V": 14.64, "PBE0-D3(BJ)": 14.53, "r²SCAN-D4": 14.67, "B2GP-PLYP-D3(BJ)": 14.62, "CCSD(T)": 14.75}, {"member": "e⁻ + SiClBrI2 → SiClBrI⁺ + I + 2 e⁻ (X = I)", "ωB97M-V": 10.39, "PBE0-D3(BJ)": 10.52, "r²SCAN-D4": 10.44, "B2GP-PLYP-D3(BJ)": 10.42, "CCSD(T)": 10.4}], "agreement": {"margin": 0.05, "all methods": {"on_each_member's_sign": {"agree": 3, "disagree": 0}, "on_each_pair's_order": {"agree": 3, "disagree": 0}}, "PBE0-D3(BJ) against ωB97M-V": {"on_each_member's_sign": {"agree": 3, "disagree": 0}, "on_each_pair's_order": {"agree": 3, "disagree": 0}, "mean_difference": -0.00667, "mean_absolute_difference_as_percent_of_the_mean_size": 0.8, "mean_absolute_difference_in_changes_between_members_as_percent_of_their_mean_size": 5.6}, "r²SCAN-D4 against ωB97M-V": {"on_each_member's_sign": {"agree": 3, "disagree": 0}, "on_each_pair's_order": {"agree": 3, "disagree": 0}, "mean_difference": 0.0233, "mean_absolute_difference_as_percent_of_the_mean_size": 0.2, "mean_absolute_difference_in_changes_between_members_as_percent_of_their_mean_size": 1.4}, "B2GP-PLYP-D3(BJ) against ωB97M-V": {"on_each_member's_sign": {"agree": 3, "disagree": 0}, "on_each_pair's_order": {"agree": 3, "disagree": 0}, "mean_difference": -0.0133, "mean_absolute_difference_as_percent_of_the_mean_size": 0.3, "mean_absolute_difference_in_changes_between_members_as_percent_of_their_mean_size": 1.9}, "CCSD(T) against ωB97M-V": {"on_each_member's_sign": {"agree": 3, "disagree": 0}, "on_each_pair's_order": {"agree": 3, "disagree": 0}, "mean_difference": 0.07, "mean_absolute_difference_as_percent_of_the_mean_size": 0.6, "mean_absolute_difference_in_changes_between_members_as_percent_of_their_mean_size": 2.4}}}, {"quantity": "the threshold at 0 K of dissociative attachment, with the electron on what remains, in eV", "methods_and_checks": ["A threshold is the least energy that an electron has to bring for the parts at rest, with no barrier or resonance calculated, and a negative one means that the step gives out energy. Single points in PySCF, in a triple-zeta basis with diffuse functions (quadruple zeta for CCSD(T)), on ωB97X-D3(BJ) structures, with a shared spin–orbit shift and, unless the value is vertical, zero-point energy. A member may never have been made. Each ion has the lowest form that any start reached. Other isomers weren't searched for, and may lie lower. Thresholds of attachment aren't checked against measurements."], "members": [{"member": "e⁻ + SiH2ClBr → SiHClBr⁻ + H (X = H)", "ωB97M-V": 1.32, "PBE0-D3(BJ)": 1.29, "r²SCAN-D4": 1.38, "B2GP-PLYP-D3(BJ)": 1.38, "CCSD(T)": 1.4}, {"member": "e⁻ + SiF2ClBr → SiFClBr⁻ + F (X = F)", "ωB97M-V": 3.7, "PBE0-D3(BJ)": 3.64, "r²SCAN-D4": 3.85, "B2GP-PLYP-D3(BJ)": 3.8, "CCSD(T)": 3.86}, {"member": "e⁻ + SiClBrI2 → SiClBrI⁻ + I (X = I)", "ωB97M-V": -0.3, "PBE0-D3(BJ)": -0.08, "r²SCAN-D4": -0.1, "B2GP-PLYP-D3(BJ)": -0.11, "CCSD(T)": -0.22}], "agreement": {"margin": 0.05, "all methods": {"on_each_member's_sign": {"agree": 3, "disagree": 0}, "on_each_pair's_order": {"agree": 3, "disagree": 0}}, "PBE0-D3(BJ) against ωB97M-V": {"on_each_member's_sign": {"agree": 3, "disagree": 0}, "on_each_pair's_order": {"agree": 3, "disagree": 0}, "mean_difference": 0.0433, "mean_absolute_difference_as_percent_of_the_mean_size": 5.8, "mean_absolute_difference_in_changes_between_members_as_percent_of_their_mean_size": 7.0}, "r²SCAN-D4 against ωB97M-V": {"on_each_member's_sign": {"agree": 3, "disagree": 0}, "on_each_pair's_order": {"agree": 3, "disagree": 0}, "mean_difference": 0.137, "mean_absolute_difference_as_percent_of_the_mean_size": 7.7, "mean_absolute_difference_in_changes_between_members_as_percent_of_their_mean_size": 3.5}, "B2GP-PLYP-D3(BJ) against ωB97M-V": {"on_each_member's_sign": {"agree": 3, "disagree": 0}, "on_each_pair's_order": {"agree": 3, "disagree": 0}, "mean_difference": 0.117, "mean_absolute_difference_as_percent_of_the_mean_size": 6.6, "mean_absolute_difference_in_changes_between_members_as_percent_of_their_mean_size": 3.3}, "CCSD(T) against ωB97M-V": {"on_each_member's_sign": {"agree": 3, "disagree": 0}, "on_each_pair's_order": {"agree": 3, "disagree": 0}, "mean_difference": 0.107, "mean_absolute_difference_as_percent_of_the_mean_size": 6.0, "mean_absolute_difference_in_changes_between_members_as_percent_of_their_mean_size": 2.0}}}]}